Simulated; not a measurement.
{"formula": "AgF", "space_group": "P6_3/mcm", "property": "Bader charges", "method": {"name": "r²SCAN, with Bader's analysis of the density", "program": "our DFT code", "known_error": "In our tests on over 100 crystals, our DFT code's and VASP's mean charges of an element differed by 0.01 e in the median, and by about 0.3 e at most, in perchlorates, where our DFT code's match a calculation with all the electrons."}, "notes": ["A Bader charge is not an oxidation state: in a salt it's usually smaller, and in an alloy it also counts how the atoms share the space.", "Our own script averages the atoms' charges, and gives any maximum of the density on a bond between two like atoms of a non-metal or metalloid to those atoms.", "The remaining notes are on the crystal's structure and ground state.", "r²SCAN puts Cu's and Ag's filled d levels too high, so such a compound's gap is typically 1 to 2 eV too narrow, and can close."], "caution": "The crystal's structure or ground state is in some doubt; see the notes after the results.", "values": {"mean_charges_e": {"Ag": 0.71, "F": -0.71}, "mean_basin_volumes_Å3": {"Ag": 17.5, "F": 14.1}}, "structure": {"cell": {"a": 6.596, "c": 5.059}, "sites": [["Ag", "6g", 0.2574, 0, 0.25], ["F", "6g", 0.6097, 0, 0.25]], "relaxed_in": "r²SCAN", "starting_structure": "a calculated one from the Alexandria database"}, "ground_state": {"method": "r²SCAN", "program": "our DFT code", "energy_above_hull_meV_per_atom": 61, "magnetic_order": "none"}, "notes_on_the_results": {"notes": ["The remaining notes are on the crystal's structure and ground state.", "The crystal lies 61 meV per atom above another structure of this formula, one from our own calculations in space group P6_3/mmc.", "Another structure of this formula, a measured one (COD 9008598) in space group Fm-3m, lies 41 meV per atom below the crystal."]}, "run_times": {"this_property": ["Our DFT code, r²SCAN single point with Bader charges (12 atoms, 288 k-points): 19 s on 4 vCPUs (Intel Xeon)."]}}